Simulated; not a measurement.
{"formula": "K2MgHgI6", "space_group": "P1", "property": "orbital make-up of the electronic states", "method": {"name": "r²SCAN+rVV10, with Löwdin's projections of the states", "program": "our DFT code", "known_error": "In our tests on 61 crystals, our DFT code and VASP agreed within 0.05 eV on a centre and 1 point on a share nine times in ten, but another choice of orbitals often changes a share by 10 to 60% of itself, and typically moves a centre by 0.1 eV, or by 0.3 for an early metal's d and 0.7 for a metal's p."}, "notes": ["Our DFT code projects the states on free atoms' orbitals, made orthogonal by Löwdin's method, and our own script averages over energy, so counts and shares are approximate.", "A shell's centre is the mean energy of the middle 80% of its filled states, over all its element's atoms, and its marks are the means around their 10% and 90% points. Its count includes its share of the bonds, so a formally empty shell has one too.", "Energies are from the valence-band top, and states are counted down to −17 eV. A shell may have gaps between its marks, so its centre is a mean and needn't be a level. Weight in a distant band can pull a mark far out, and the centre too.", "The shares of the highest filled and the lowest empty state are means over any states that are degenerate with them. Those within 0.3 eV can differ, since a flatter band nearby can outweigh that state.", "These states are calculated without spin–orbit coupling, which would split Hg 5d and I 5p.", "The remaining notes are on the crystal's structure and ground state.", "The gap of a halide in r²SCAN+rVV10 is typically 25 to 35% too narrow, by our tests.", "With spin–orbit coupling a gap in r²SCAN+rVV10 is usually too narrow, so it needn't be nearer the real one than the gap without."], "caution": "Some of these results are doubtful; see the notes after them.", "structure": {"cell": {"a": 6.841, "b": 8.011, "c": 8.786, "alpha": 89.19, "beta": 78.08, "gamma": 65.71}, "sites": [["K", "1a", 0, 0, 0], ["K", "1a", 0.1978, 0.3024, 0.4689], ["Mg", "1a", 0.7442, 0.5688, 0.1496], ["Hg", "1a", 0.3784, 0.4314, 0.7993], ["I", "1a", 0.1804, 0.7263, 0.6414], ["I", "1a", 0.1605, 0.5579, 0.138], ["I", "1a", 0.4859, 0.0685, 0.7471], ["I", "1a", 0.4658, 0.9239, 0.2007], ["I", "1a", 0.7932, 0.4423, 0.8439], ["I", "1a", 0.7394, 0.3032, 0.343]], "relaxed_in": "r²SCAN+rVV10", "starting_structure": "a calculated one from the Alexandria database"}, "values": {"filled_shells": {"K 3p": {"electrons_per_atom": 6.0, "centre_eV": -12.84, "lower_mark_eV": -12.9, "upper_mark_eV": -12.8}, "Hg 5d": {"electrons_per_atom": 10.0, "centre_eV": -6.04, "lower_mark_eV": -6.2, "upper_mark_eV": -5.4}, "I 5p": {"electrons_per_atom": 5.6, "centre_eV": -1.19, "lower_mark_eV": -2.7, "upper_mark_eV": -0.3}}, "shares_within_0.3_eV_of_the_valence_band_top_percent": {"I 5p": 98, "Hg 5d": 1, "the rest": 1}, "shares_within_0.3_eV_of_the_conduction_band_bottom_percent": {"I 5p": 46, "Hg 5d": 1, "the rest": 53}, "shares_of_the_highest_filled_state_percent": {"I 5p": 98, "Hg 5d": 1, "the rest": 1}, "shares_of_the_lowest_empty_state_percent": {"I 5p": 42, "Hg 5d": 1, "the rest": 57}}, "ground_state": {"method": "r²SCAN+rVV10", "program": "our DFT code", "energy_above_hull_meV_per_atom": 43, "magnetic_order": "none"}, "notes_on_the_results": {"notes": ["The highest energy at which K 3p holds most of the states is −12.78 eV, and the next band begins 0.70 eV above that.", "The rest of the states lies in shells that aren't named, such as most elements' outer s, or in no orbital, as between the atoms. At the conduction-band bottom it is so large that the named shells are a poor description. Most metals' empty p shells aren't projected on, so their neighbours' counts and shares take in part of that weight.", "The remaining notes are on the crystal's structure and ground state.", "The crystal's relaxation moved far from the starting structure."]}, "run_times": {"this_property": ["Our DFT code, r²SCAN+rVV10 single point with density of states (10 atoms, 48 k-points, 504-point k-mesh for the density of states): 2.8 min on 16 vCPUs (Intel Xeon)."]}}